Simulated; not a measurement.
{"formula": "Na2CuNiF7", "space_group": "Imma", "property": "relaxed structure and formation energy", "method": {"name": "r²SCAN+U (U = 3 eV on Cu and 2.4 eV on Ni)", "program": "dft", "known_error": "On oxides, oxysalts and halides of mono- and divalent Cu in our tests, each left out of the fit of its elements' energies, it missed measured formation enthalpies by 0.02 eV per atom on average. Its competing phases and elements may have used any of our builds. Put on one zero, their energies agreed within 0.13 meV per atom in nine of ten, but about one magnetic run in fifty ended in another state."}, "notes": ["A learned potential took the relaxation's first steps, and DFT finished it. No distortion of lower symmetry was looked for, except any that an order of spins or orbitals brings, so the crystal may be unstable against one.", "The hull is built from a list of measured and predicted phases of these elements, in the same method. Most of those were relaxed by a learned potential and then loosely by DFT, which in a few left the potential's cell as it was.", "The energies of the metals with a U, and of O₂, F₂ and Cl₂, each have a shift that is fitted to measured formation enthalpies.", "In our tests on fluorides of Cr and Co, the method favoured the metal's higher valence by about 0.2 eV per metal atom, which bears on the energy above the hull.", "A label such as Na1 counts that element's sites, in the structure's order.", "The formation energy is relative to bcc Na, Cu's fitted energy, Ni's fitted energy and F₂'s fitted energy.", "Our list of phases has no other structure of this formula, so none was compared.", "In our tests on five chlorides and bromides, the gap in r²SCAN with a U was up to 1.5 eV too narrow. We have tested no fluoride, whose gap may be several eV too narrow.", "r²SCAN+U can choose the wrong magnetic order, or give one to a crystal that really has none.", "Where Cu is beyond divalent, the gap and the moments can be false: r²SCAN with a U gave both to LaCuO₃, whose films are paramagnetic metals (Wang et al., arXiv:2504.07369, 2025)."], "structure": {"cell": {"a": 7.105, "b": 10.138, "c": 7.346}, "sites": [["Na", "4a", 0, 0, 0], ["Na", "4c", 0.25, 0.25, 0.25], ["Cu", "4b", 0, 0, 0.5], ["Ni", "4d", 0.25, 0.25, 0.75], ["F", "4e", 0, 0.25, 0.8605], ["F", "8h", 0, 0.0909, 0.2723], ["F", "16j", 0.1975, 0.1155, 0.5654]], "relaxed_in": "r²SCAN+U (U = 3 eV on Cu and 2.4 eV on Ni)", "before_relaxation": {"source": "a guess, made by putting other elements into another crystal's structure, and relaxing or resizing it with learned potentials", "space_group": "Imma", "cell": {"a": 7.079, "b": 10.071, "c": 7.323}, "sites": [["Na", "4a", 0, 0, 0], ["Na", "4c", 0.25, 0.25, 0.25], ["Cu", "4b", 0, 0, 0.5], ["Ni", "4d", 0.25, 0.25, 0.75], ["F", "4e", 0, 0.25, 0.8542], ["F", "8h", 0, 0.094, 0.2738], ["F", "16j", 0.2046, 0.1167, 0.5656]]}}, "values": {"formation_energy_eV_per_atom": -2.356, "energy_above_hull_meV_per_atom": 0, "band_gap_eV": 0.77, "gap_is_direct": false, "least_direct_gap_eV": 0.88, "density_g_per_cm3": 3.78, "volume_Å3_per_atom": 12.03, "magnetic_order": "ferrimagnetic", "kind_of_order_is_decided_in_this_method": true, "net_moment_μB_per_formula_unit": 0.0, "dimensions_of_bonding": 3, "is_polar": false, "nearest_neighbours_Å": {"Cu–F": 1.89, "Ni–F": 1.95, "Na–F": 2.2}, "neighbours": {"Na1": "8 F (2 at 2.20, 4 at 2.49 and 2 at 2.73 Å, the nearest two 180° apart) [NaF₈ hexagonal bipyramid]", "Na2": "8 F (4 at 2.40 and 4 at 2.71 Å)", "Cu": "6 F (4 at 1.89 and 2 at 1.91 Å) [CuF₆ octahedron, angles 84 to 96°]", "Ni": "6 F (2 at 1.95 and 4 at 1.96 Å) [NiF₆ octahedron, angles 83 to 97°]", "F1": "2 Ni at 1.95 Å (131° apart) and 2 Na at 2.73 Å", "F2": "1 Cu at 1.91 Å and 3 Na (1 at 2.20 and 2 at 2.40 Å)", "F3": "1 Cu at 1.89 Å, 1 Ni at 1.96 Å (Cu–F–Ni 138°) and 2 Na at 2.49 and 2.71 Å"}, "shortest_distances_of_other_pairs_Å": {"Na–Na": 3.55, "Na–Cu": 3.55, "Ni–Ni": 3.55, "Na–Ni": 3.6, "Cu–Ni": 3.6}, "lowest_mixture_of_other_formulas": [{"formula": "Na3CuF6", "space_group": "P2_1/c", "share_of_atoms": 0.455, "formation_energy_eV_per_atom": -2.509, "structure_is_from": "the Materials Project"}, {"formula": "NaCuNiF6", "space_group": "P-31c", "share_of_atoms": 0.409, "formation_energy_eV_per_atom": -2.183, "structure_is_from": "Alexandria"}, {"formula": "NiF2", "space_group": "P4_2/mnm", "share_of_atoms": 0.136, "formation_energy_eV_per_atom": -2.309, "structure_is_from": "the Materials Project"}], "energy_above_that_mixture_meV_per_atom": -7}, "notes_on_the_results": {"notes": ["Through its 8 F, Na1 shares edges with 4 Na, 2 Cu and 4 Ni, and corners with 2 Na and 2 Cu. Through its 8 F, Na2 shares edges with 6 Na, 4 Cu and 2 Ni. Through its 6 F, Cu shares edges with 6 Na, and corners with 2 Na and 4 Ni. Through its 6 F, Ni shares edges with 6 Na, and corners with 4 Cu and 2 Ni (Ni–F–Ni 131°).", "The relaxed crystal is itself among the listed phases, one built by analogy with a form of Na₂NiAlF₇.", "Occupations of the d shells' natural orbitals, out of 1 for each spin, with U = 3 eV on Cu and 2.4 eV on Ni: Cu, majority 0.99 × 5 and minority 0.99 × 3, 0.46, 0.41; Ni, majority 1.00 × 3, 0.97, 0.96 and minority 1.00 × 3, 0.12, 0.11.", "The band gap is indirect, from the zone-boundary point k = (0, 1, 0) to a point near k = (0.59, 0, 0). Both edges of the gap belong to the spin of the negative moments. The least direct gap within one spin lies at the zone-boundary point k = (0, 1, 0). Here k is in the reciprocal axes of the conventional cell."]}, "run_times": {"relaxation_and_ground_state": ["The learned potential PET-OMat, first guess at the structure, which DFT may not use (22 atoms): 9 s on 4 vCPUs (Intel Xeon).", "r²SCAN+U single point, 8 runs (22 atoms): from 7 s (4×4×4 k-mesh, light settings) to 18 s (45 k-points, spin-polarised) on 4 vCPUs (AMD EPYC), summing to 96 s.", "r²SCAN+U single point, 12 runs (spin-polarised): from 6 s (22 atoms, 4×4×4 k-mesh, light settings) to 34 s (44 atoms, 32 k-points, light settings) on 16 vCPUs, summing to 2.8 min.", "r²SCAN+U search for the lowest filling of the orbitals (22 atoms, 2×2×2 k-mesh, spin-polarised, light settings): 20 s on 4 vCPUs (AMD EPYC).", "r²SCAN+U single point, 2 runs (22 atoms, 45 k-points, spin-polarised): 31 to 34 s each on 4 vCPUs (AMD EPYC).", "r²SCAN+U relaxation, 4 runs (22 atoms): from 9 s (144 k-points, 5 steps) to 66 s (4×4×4 k-mesh, spin-polarised, 6 steps) on 16 vCPUs, summing to 95 s.", "r²SCAN+U single point with band energies, 3 runs (22 atoms, 144 k-points, spin-polarised): from 9 s (bands at 19 k-points) to 21 s (bands at 97 k-points) on 16 vCPUs (AMD EPYC), summing to 40 s.", "Together these used 93 vCPU-minutes."]}}